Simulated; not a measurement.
{"formula": "Cs3AgPb2Br9", "space_group": "P-3m1", "property": "electric field gradients and quadrupole couplings", "method": {"name": "r²SCAN+rVV10", "program": "dft", "known_error": "In our tests on 74 crystals, 83 quadrupole couplings of various elements lay typically 10% from the measured ones, and within 25% four times in five, though small ones can be far off."}, "notes": ["The gradients are for atoms at rest. Vzz is the tensor's principal value of largest size. A coupling is the size of eQVzz/h, for the isotope's tabulated quadrupole moment Q (Stone, IAEA, INDC(NDS)-0833, 2021). A site's number counts its element's sites in the structure's order.", "Spin–orbit coupling is left out, which can move the gradients at and beside Pb. In our tests it moved some heavy elements' by next to nothing, and Bi's in Bi₂Se₃ by over half.", "We haven't compared a gradient at Pb with measurement, so the known error doesn't cover it."], "caution": "Some of these results are doubtful; see the notes after them.", "structure": {"cell": {"a": 8.027, "c": 9.845}, "sites": [["Cs", "1a", 0, 0, 0], ["Cs", "2d", "1/3", "2/3", 0.3375], ["Ag", "1b", 0, 0, 0.5], ["Pb", "2d", "1/3", "2/3", 0.8179], ["Br", "3e", 0.5, 0, 0], ["Br", "6i", 0.1606, 0.8394, 0.6597]], "relaxed_in": "r²SCAN+rVV10", "starting_structure": "a calculated one from the Alexandria database"}, "values": {"sites": {"Cs1": {"Vzz_1e21_V_per_m2": -0.62, "asymmetry": 0.0, "isotope": "133Cs", "quadrupole_coupling_size_MHz": 0.051, "highest_NQR_line_MHz": 0.011}, "Cs2": {"Vzz_1e21_V_per_m2": 0.43, "asymmetry": 0.0, "isotope": "133Cs", "quadrupole_coupling_size_MHz": 0.036, "highest_NQR_line_MHz": 0.008}, "Ag": {"Vzz_1e21_V_per_m2": 0.41, "asymmetry": 0.0}, "Pb": {"Vzz_1e21_V_per_m2": 0.69, "asymmetry": 0.0}, "Br1": {"Vzz_1e21_V_per_m2": 24.5, "asymmetry": 0.01, "Vzz_axis": "towards a neighbouring Pb", "isotope": "79Br", "quadrupole_coupling_size_MHz": 183, "highest_NQR_line_MHz": 91.3}, "Br2": {"Vzz_1e21_V_per_m2": 29.0, "asymmetry": 0.0, "Vzz_axis": "along its bonds to Ag and Pb", "isotope": "79Br", "quadrupole_coupling_size_MHz": 217, "highest_NQR_line_MHz": 108}}}, "ground_state": {"method": "r²SCAN+rVV10", "program": "dft", "energy_above_hull_meV_per_atom": 27, "magnetic_order": "none"}, "notes_on_the_results": {"notes": ["By Löwdin's projections, Br1's p orbital along the axis of Vzz holds 1.62 electrons, and the two across it 1.89 each on average; Br2's p orbital along the axis of Vzz holds 1.64 electrons, and the two across it 1.89 each on average. These counts move charge from anions to cations, so they compare only between sites with like neighbours, and to about 0.03 electron. In our tests such counts followed large changes of a gradient, but not always those of about 10%.", "At Cs1, Cs2, Ag and Pb, a coarser mesh of k-points may change the gradient by up to a quarter, or by 0.04 × 10²¹ V/m² where it is small.", "The remaining notes are on the crystal's structure and ground state.", "The ground state's Fermi level lies about 0.3 eV below a gap of about 2.4 eV, with 1 hole between them for every 15 atoms.", "In our runs, under 1% of the halogen-rich crystals that began from a measured structure were metals without moments. So the real crystal may distort, split its valences or take moments, and have a gap, though HSE06 seldom opened one in such a metal's own structure."]}, "run_times": {"this_property": ["r²SCAN+rVV10 single point with electric field gradients, 2 runs (15 atoms): 26 s (144 k-points) and 37 s (448 k-points) on 16 vCPUs (Intel Xeon).", "r²SCAN+rVV10 single point (15 atoms, 144 k-points): 28 s on 16 vCPUs (Intel Xeon).", "Together these used 24 vCPU-minutes."]}}